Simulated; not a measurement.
{"formula": "Rb3Eu(BO3)2", "space_group": "Pnnm", "property": "relaxed structure and formation energy", "method": {"name": "r²SCAN", "program": "dft", "known_error": "On oxides and halides in our tests, it missed measured formation enthalpies by 0.07 eV per atom and volumes by 1% on average. Its competing phases and elements may have used any of our builds. Put on one zero, their energies agreed within 0.13 meV per atom in nine of ten, but about one magnetic run in fifty ended in another state."}, "notes": ["A learned potential took the relaxation's first steps, and DFT finished it. No distortion of lower symmetry was looked for, except any that an order of spins or orbitals brings, so the crystal may be unstable against one.", "The hull is built from a list of measured and predicted phases of these elements, in the same method. Most of those were relaxed by a learned potential and then loosely by DFT, which in a few left the potential's cell as it was.", "A label such as Rb1 counts that element's sites, in the structure's order.", "Our list of phases has no other structure of this formula, so none was compared.", "r²SCAN puts Eu's filled 4f levels too high, which narrows the gap of a compound of divalent Eu or closes it, and its volume can be 5% too small. It also binds trivalent Eu too weakly, by about 0.6 eV for each Eu atom beyond its usual error, in our test against measurement.", "Beside the open 4f shell of trivalent Ce, Eu or Yb, the gap in r²SCAN usually opens at the 4f levels, and was 4 to 8 times too narrow in our tests on five oxides.", "r²SCAN can choose the wrong magnetic order, or give one to a crystal that really has none."], "caution": "Some of these results are doubtful; see the notes after them.", "structure": {"cell": {"a": 7.104, "b": 9.61, "c": 5.695}, "sites": [["Rb", "2a", 0, 0, 0], ["Rb", "4g", 0.2298, 0.3335, 0], ["Eu", "2d", 0, 0.5, 0.5], ["B", "4g", 0.2305, 0.6672, 0], ["O", "4g", 0.3074, 0.7997, 0], ["O", "8h", 0.191, 0.6009, 0.211]], "relaxed_in": "r²SCAN", "before_relaxation": {"source": "a guess, made by putting other elements into another crystal's structure, and relaxing or resizing it with learned potentials", "space_group": "Pnnm", "cell": {"a": 7.095, "b": 9.655, "c": 5.702}, "sites": [["Rb", "2a", 0, 0, 0], ["Rb", "4g", 0.2254, 0.3343, 0], ["Eu", "2d", 0, 0.5, 0.5], ["B", "4g", 0.2283, 0.6693, 0], ["O", "4g", 0.3028, 0.8022, 0], ["O", "8h", 0.1891, 0.6023, 0.2104]]}}, "values": {"formation_energy_eV_per_atom": -2.496, "energy_above_hull_meV_per_atom": 0, "cohesive_energy_eV_per_atom": 5.32, "band_gap_eV": 0.27, "gap_is_direct": true, "least_direct_gap_eV": 0.27, "density_g_per_cm3": 4.49, "volume_Å3_per_atom": 16.2, "magnetic_order": "ferromagnetic", "kind_of_order_is_decided_in_this_method": true, "net_moment_μB_per_formula_unit": 6.0, "dimensions_of_bonding": 3, "is_polar": false, "nearest_neighbours_Å": {"B–O": 1.39, "Eu–O": 2.34, "Rb–O": 2.83}, "neighbours": {"Rb1": "6 O at 2.91 Å", "Rb2": "9 O (6 at 2.83 to 2.88 and 3 at 3.28 to 3.53 Å) [1 more O at 4.03 Å]", "Eu": "6 O (4 at 2.34 and 2 at 2.36 Å) [EuO₆ octahedron]", "B": "3 O at 1.39 Å", "O1": "1 B at 1.39 Å, 1 Eu at 2.36 Å and 4 Rb (2 at 2.88, 1 at 2.91 and 1 at 3.53 Å)", "O2": "1 B at 1.39 Å, 1 Eu at 2.34 Å and 4 Rb (3 at 2.83 to 2.91 and 1 at 3.28 Å)"}, "shortest_distances_of_other_pairs_Å": {"Rb–B": 3.21, "Rb–Eu": 3.55, "Rb–Rb": 3.6}, "lowest_mixture_of_other_formulas": [{"formula": "Rb4B2O5", "space_group": "C2/c", "share_of_atoms": 0.458, "formation_energy_eV_per_atom": -2.189, "structure_is_by_analogy": true}, {"formula": "RbBO2", "space_group": "R-3c", "share_of_atoms": 0.333, "formation_energy_eV_per_atom": -2.44, "structure_is_from": "the Materials Project"}, {"formula": "Eu2O3", "space_group": "Ia-3", "share_of_atoms": 0.208, "formation_energy_eV_per_atom": -3.137}], "energy_above_that_mixture_meV_per_atom": -25}, "notes_on_the_results": {"notes": ["Through its 6 O, Eu shares corners with 6 B. Through its 3 O, B shares corners with 3 Eu. That count leaves out Rb.", "The formation energy is relative to bcc Rb, distorted bcc Eu (antiferromagnetic in r²SCAN), α-rhombohedral B and O₂ molecules.", "The relaxed crystal is itself among the listed phases, one built by analogy with a form of K₃TbB₂O₆.", "Its Eu has a moment of about 6 μB, which marks it as trivalent, or nearly so. The real trivalent ion has no moment in its ground state, since its orbital moment, which is left out here, cancels its spin. r²SCAN also puts its one empty majority-spin 4f level at or just above the Fermi level, which closes any real gap or makes it far too narrow.", "The band gap is direct, at Γ. Both edges of the gap belong to the majority spin."]}, "run_times": {"relaxation_and_ground_state": ["The learned potential PET-OMat, first guess at the structure, which DFT may not use (24 atoms): 16 s on 4 vCPUs (AMD EPYC).", "r²SCAN single point, 2 runs (24 atoms, spin-polarised): 50 s (36 k-points, light settings) and 65 s (24 k-points) on 4 vCPUs (Intel Xeon).", "r²SCAN single point, 11 runs (spin-polarised): from 13 s (24 atoms, 54 k-points, light settings) to 97 s (48 atoms, 64 k-points) on 16 vCPUs, summing to 6.8 min.", "r²SCAN relaxation (24 atoms, 48 k-points, spin-polarised, 6 steps): 44 s on 16 vCPUs (Intel Xeon).", "r²SCAN single point with band energies, 2 runs (24 atoms, 128 k-points, spin-polarised): 54 s (bands at 4 k-points) and 56 s (bands at 87 k-points) on 16 vCPUs (Intel Xeon).", "Together these used 2.6 vCPU-hours."]}}